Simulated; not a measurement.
{"formula": "U2Nb3Ge4", "space_group": "Pnma", "property": "orbital make-up of the electronic states", "method": {"name": "r²SCAN, with Löwdin's projections of the states", "program": "our DFT code", "known_error": "In our tests on 61 crystals, our DFT code and VASP agreed within 0.05 eV on a centre and 1 point on a share nine times in ten, but another choice of orbitals often changes a share by 10 to 60% of itself, and typically moves a centre by 0.1 eV, or by 0.3 for an early metal's d and 0.7 for a metal's p."}, "notes": ["Our DFT code projects the states on free atoms' orbitals, made orthogonal by Löwdin's method, and our own script averages over energy, so counts and shares are approximate.", "A shell's centre is the mean energy of the middle 80% of its filled states, over all its element's atoms, and its marks are the means around their 10% and 90% points. Its count includes its share of the bonds, so a formally empty shell has one too.", "Energies are from the Fermi level, and states are counted down to −12 eV, or −17 for U 6d, Nb 4d, Ge 4s and Ge 4p. A shell may have gaps between its marks, so its centre is a mean and needn't be a level. Weight in a distant band can pull a mark far out, and the centre too.", "In reality the 5f states of U are much changed by spin–orbit coupling and by correlation, which are left out, so their figures are only a rough guide.", "Densities of states are of both spins, and are converged to about 5%, except beside narrow peaks and in dips. Those at the Fermi level are averaged over about 0.1 eV, so beside a steep edge they take in its tail.", "The rest of the states lies in shells that aren't named, such as most elements' outer s, or in no orbital, as between the atoms. Most metals' empty p shells aren't projected on, so their neighbours' counts and shares take in part of that weight.", "The d shell of U is wide enough to take in part of the neighbours' states, so its weight in the filled states and at the Fermi level can be too high.", "The remaining notes are on the crystal's structure and ground state.", "A partly filled 5f shell has several states in r²SCAN, and a calculation can end in one that is up to 0.1 eV per atom above the lowest, with another gap and another ranking of the magnetic orders. In our tests, r²SCAN's volumes for metals with moments on uranium ran from 4% too small to 7% too large.", "DFT can miss strong correlation in the 5f bands of uranium, so the real states at the Fermi level may be quite different.", "r²SCAN can give a metal moments that are too large, or that the real one lacks, and can choose the wrong order."], "caution": "The crystal's structure or ground state is in some doubt; see the notes after the results.", "values": {"filled_shells": {"U 6d": {"electrons_per_atom": 2.9, "centre_eV": -2.78, "lower_mark_eV": -8.2, "upper_mark_eV": -0.7}, "U 5f": {"electrons_per_atom": 2.9, "centre_eV": -0.6, "lower_mark_eV": -2.0, "upper_mark_eV": -0.2}, "Nb 4d": {"electrons_per_atom": 4.2, "centre_eV": -2.09, "lower_mark_eV": -5.6, "upper_mark_eV": -0.6}, "Ge 4s": {"electrons_per_atom": 1.2, "centre_eV": -8.95, "lower_mark_eV": -10.3, "upper_mark_eV": -6.1}, "Ge 4p": {"electrons_per_atom": 2.7, "centre_eV": -3.01, "lower_mark_eV": -5.3, "upper_mark_eV": -1.4}}, "states_at_the_fermi_level_per_eV_per_atom": 0.62, "mean_states_per_eV_per_atom_in_ranges_from_the_fermi_level": {"−1.5 to 0 eV": 1.01, "−0.3 to 0 eV": 0.74, "0 to 0.3 eV": 0.51, "0 to 1.5 eV": 0.96}, "shares_at_the_fermi_level_percent": {"U 5f": 58, "Nb 4d": 25, "U 6d": 8, "Ge 4p": 6, "the rest": 2}, "states_at_the_fermi_level_per_eV_per_atom_of_its_element": {"U 6d": 0.24, "U 5f": 1.61, "Nb 4d": 0.47, "Ge 4s": 0.006, "Ge 4p": 0.079}}, "structure": {"cell": {"a": 7.032, "b": 13.566, "c": 7.222}, "sites": [["U", "8d", 0.0045, 0.0926, 0.1678], ["Nb", "4c", 0.1668, 0.25, 0.5064], ["Nb", "8d", 0.1615, 0.6253, 0.3282], ["Ge", "4c", 0.0411, 0.25, 0.8712], ["Ge", "4c", 0.3051, 0.25, 0.134], ["Ge", "8d", 0.1688, 0.0441, 0.5398]], "relaxed_in": "r²SCAN", "starting_structure": "a calculated one from the Materials Project"}, "ground_state": {"method": "r²SCAN", "program": "our DFT code", "energy_above_hull_meV_per_atom": 0, "magnetic_order": "antiferromagnetic"}, "notes_on_the_results": {"notes": ["Within 1.5 eV of the Fermi level the density of states, per eV and atom and averaged over about 0.1 eV, is highest (1.60) at +1.40 eV. Within 1.5 eV of the Fermi level it is lowest (0.48) at +0.20 eV.", "The remaining notes are on the crystal's structure and ground state.", "The ground state's moments on uranium are the spins alone, without the orbital moments that spin–orbit coupling brings. The real moments on uranium, and their order, may be quite different, and in many such metals they vanish."]}, "run_times": {"this_property": ["Our DFT code, r²SCAN single point with density of states (36 atoms, 75 k-points, 450-point k-mesh for the density of states, spin-polarised): 23 min on 16 vCPUs (Intel Xeon)."]}}